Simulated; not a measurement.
{"material": "amorphous La₀.₅Ti₀.₅O₁.₀₇N₀.₄₆ on monolayer MoS₂", "family": "amorphous insulators on monolayer channels", "design": {"channel": "MoS2", "host": "La", "guest": "Ti", "share": 0.5, "nitrogen": 0.3}, "what": "one periodic stack of amorphous La₀.₅Ti₀.₅O₁.₀₇N₀.₄₆ and monolayer MoS₂, with two interfaces", "formula": "La22Mo12Ti22H8N22O48S24", "method": "A stack is periodic, with one perfect trigonal prismatic sheet of 12 formula units between the two faces of a film of the insulator. The film was melted and quenched alone by the learned potential PET-MAD, with every mass set to 25 u, and four hydrogens on each face, which extra anions balance (two H₂O in an oxide). Restraints kept it within 21 Å, the anions apart, and each hydrogen on an anion near its face. That potential, with D3's dispersion, laid the sheet on the film and set the stack's height. Then r²SCAN+rVV10 relaxed its atoms for up to about eight steps at Γ, and r²SCAN at one other k-point lined up the sheet and the film's middle by the potentials at their atoms. The insulator's edges are medians over 6 cells of the glass alone, which PET-MAD quenched and r²SCAN relaxed. They are from PBE0 with 1/ε∞ of exact exchange, in one snapshot of PET-MAD's zero-point and 300 K vibrations. The sheet is cut from the 2H crystal, as r²SCAN+rVV10 relaxes that. Its edges are the free sheet's in HSE06, each moved as spin–orbit coupling moves r²SCAN's. The code is our DFT code, but for the crystal, the spin–orbit shifts and the glass's ε∞, which are VASP's.", "check_against_measurements": {"summary": "This method failed its check, against 20 barriers for holes by photoemission on MoS₂ and WS₂ of one or more layers. A change of insulator was 1.31 eV off (root mean square), where 0.5 was allowed and predicting no change gives 1.28. The values were 1.0 eV off, and the worst, one each of TiO₂ and ZnO, 2.5 eV. Three changes of channel on silica were 0.95 eV off, against 0.57. Six conduction edges by internal photoemission were from 0.4 eV too low to 1.4 eV too high. These figures are from before hydrogen was tethered to the anions in the melt. The channel's gap, which the barrier for electrons subtracts, is unchecked, as are the density, the permittivity and the bonds.", "properties": {}}, "caveats": ["The barriers rest on the dipoles of the film's faces, which the potential and the assumed amount of hydrogen set, and the standard errors leave that out. The potential feels no long-range field, and nothing keeps a film unpolarised. So a stack's barriers are for the film's middle, between faces whose own can differ by 2 eV. An insulator that is grown on a sheet may meet it quite differently, and its screening of the sheet's gap isn't included.", "A stack has a gap if r²SCAN gives it over 0.3 eV at its one k-point. The others are averaged in, and the mean is unsound if they are the majority.", "By our own rule, a cell is partly crystallised if its cations' strongest Bragg peak is over half a perfect crystal's. Glassy ones have 0.15 to 0.4 of it, and some lie between.", "The hybrid's gaps of these glasses can miss those of real films by about 2 eV either way. Silica's is 9.9 eV against a measured 8.9 (Afanas'ev and Stesmans, 2000).", "The quick quench leaves defects in some films, such as molecules of water, or silicon with under four anions."], "against_photoemission": "This very pair wasn't compared. In the check's TiO₂ on monolayer MoS₂, the barrier for holes is within 0.1 eV of one group's measured value. In the check's TiO₂ on multilayer MoS₂, the barrier for holes is 2.49 eV above one group's measured value. Those two groups' measurements conflict by about 2.5 eV, once the calculated change with thickness is allowed for. Nitrogen moves the valence edge, and this design may miss by another amount.", "this_stack": {"electron_barrier_ev": 1.764, "hole_barrier_ev": -0.033, "r2scan_gap_at_one_k_point_ev": 1.376}, "mean_of_all_stacks": {"electron_barrier_ev": 2.257, "hole_barrier_ev": -0.528, "percent_with_a_gap": 81.25}, "partly_crystallised": false, "strongest_bragg_peak_of_the_cations": 0.279, "closest_pair_across_without_hydrogen": {"atoms": "S–O", "angstrom": 2.86}, "hydrogens_on_no_anion": 0, "oxygens_with_two_or_more_hydrogens": 0, "quench_ps": 15.3, "structure_from_learned_potential": {"lattice_angstrom": [[11.0, 0.0, 0.0], [-5.5, 9.526, 0.0], [0.0, 0.0, 25.137]], "sites_fractional": [["Mo", 0.1732, 0.665, 0.0559], ["S", 0.8384, 0.3313, 0.9951], ["S", 0.838, 0.3323, 0.1189], ["Mo", 0.3377, 0.9982, 0.0565], ["S", 0.0057, 0.6649, 0.9942], ["S", 0.0079, 0.666, 0.117], ["Mo", 0.1704, 0.1659, 0.057], ["S", 0.8381, 0.8343, 0.9941], ["S", 0.8392, 0.8327, 0.1183], ["Mo", 0.3381, 0.5005, 0.0563], ["S", 0.0025, 0.1652, 0.9966], ["S", 0.0054, 0.1661, 0.12], ["Mo", 0.5056, 0.8326, 0.0566], ["S", 0.1708, 0.4973, 0.9945], ["S", 0.1722, 0.5001, 0.1186], ["Mo", 0.5066, 0.3338, 0.0568], ["S", 0.1726, 0.0007, 0.9942], ["S", 0.1706, 0.9986, 0.118], ["Mo", 0.6725, 0.6678, 0.0564], ["S", 0.3398, 0.3329, 0.9966], ["S", 0.3384, 0.3347, 0.117], ["Mo", 0.8377, 0.9991, 0.0575], ["S", 0.505, 0.6663, 0.9945], ["S", 0.5054, 0.6664, 0.1184], ["Mo", 0.6724, 0.165, 0.0569], ["S", 0.3396, 0.8331, 0.9944], ["S", 0.3384, 0.832, 0.1185], ["Mo", 0.8393, 0.4986, 0.0565], ["S", 0.5056, 0.1656, 0.9951], ["S", 0.5039, 0.1646, 0.118], ["Mo", 0.0049, 0.8324, 0.0558], ["S", 0.6738, 0.5011, 0.9952], ["S", 0.6733, 0.5021, 0.1181], ["Mo", 0.0049, 0.3323, 0.0574], ["S", 0.6723, 0.999, 0.995], ["S", 0.6707, 0.9985, 0.1193], ["O", 0.8352, 0.8788, 0.5236], ["Ti", 0.8654, 0.7793, 0.2761], ["O", 0.0434, 0.6378, 0.5836], ["Ti", 0.7238, 0.2952, 0.3006], ["O", 0.9289, 0.7947, 0.4455], ["O", 0.4318, 0.9929, 0.3607], ["O", 0.2464, 0.7028, 0.6427], ["O", 0.6733, 0.1143, 0.2746], ["O", 0.6639, 0.6056, 0.2683], ["N", 0.5126, 0.7624, 0.6174], ["O", 0.296, 0.1602, 0.3643], ["La", 0.8996, 0.3582, 0.5937], ["La", 0.1183, 0.9649, 0.7564], ["N", 0.3524, 0.3925, 0.4815], ["N", 0.3296, 0.9755, 0.6578], ["O", 0.8912, 0.9535, 0.2654], ["Ti", 0.1432, 0.8018, 0.6273], ["O", 0.2701, 0.192, 0.7884], ["Ti", 0.1701, 0.3035, 0.5143], ["N", 0.7254, 0.3237, 0.6724], ["N", 0.3645, 0.2887, 0.2348], ["La", 0.7842, 0.5356, 0.3928], ["O", 0.1093, 0.2931, 0.3168], ["N", 0.0225, 0.1262, 0.491], ["O", 0.5747, 0.3515, 0.7962], ["Ti", 0.9948, 0.0291, 0.5608], ["La", 0.1925, 0.5609, 0.7264], ["N", 0.1931, 0.258, 0.8894], ["O", 0.0129, 0.4314, 0.7819], ["O", 0.4295, 0.4765, 0.3148], ["Ti", 0.2711, 0.1102, 0.6243], ["N", 0.6554, 0.5805, 0.6696], ["La", 0.349, 0.161, 0.8674], ["O", 0.7213, 0.2, 0.5329], ["O", 0.0322, 0.6338, 0.3806], ["Ti", 0.4296, 0.8488, 0.6621], ["O", 0.839, 0.1282, 0.7678], ["La", 0.1466, 0.1129, 0.2849], ["O", 0.996, 0.0048, 0.8221], ["O", 0.5351, 0.548, 0.5612], ["La", 0.8386, 0.0511, 0.682], ["O", 0.8323, 0.267, 0.3579], ["O", 0.8775, 0.878, 0.624], ["O", 0.0213, 0.7655, 0.6839], ["N", 0.5556, 0.8119, 0.324], ["La", 0.0833, 0.5035, 0.3112], ["N", 0.1862, 0.1617, 0.6781], ["N", 0.6213, 0.6343, 0.8304], ["O", 0.2805, 0.4453, 0.7677], ["O", 0.9104, 0.5004, 0.4672], ["N", 0.0509, 0.851, 0.3057], ["Ti", 0.5377, 0.1398, 0.6683], ["O", 0.6631, 0.5307, 0.4748], ["La", 0.4635, 0.8096, 0.4118], ["Ti", 0.5832, 0.6627, 0.3323], ["Ti", 0.8902, 0.9594, 0.4489], ["Ti", 0.5401, 0.4123, 0.2769], ["O", 0.7734, 0.7378, 0.3494], ["La", 0.5468, 0.2886, 0.5141], ["Ti", 0.5145, 0.5662, 0.4826], ["O", 0.6122, 0.0307, 0.6451], ["N", 0.3539, 0.069, 0.462], ["O", 0.2746, 0.9832, 0.2393], ["Ti", 0.8401, 0.7563, 0.6776], ["O", 0.5378, 0.1174, 0.7409], ["Ti", 0.4499, 0.9466, 0.7807], ["Ti", 0.5187, 0.6004, 0.6265], ["Ti", 0.2772, 0.93, 0.5133], ["O", 0.5149, 0.6127, 0.4058], ["N", 0.1937, 0.2018, 0.5751], ["O", 0.8179, 0.4873, 0.8478], ["O", 0.0287, 0.3169, 0.6702], ["N", 0.5822, 0.3217, 0.3331], ["O", 0.8969, 0.1129, 0.5898], ["Ti", 0.6396, 0.4803, 0.8502], ["N", 0.4746, 0.2561, 0.6271], ["N", 0.1991, 0.7526, 0.4757], ["O", 0.943, 0.7396, 0.2179], ["O", 0.8688, 0.4767, 0.297], ["La", 0.7754, 0.3096, 0.7719], ["La", 0.0808, 0.2538, 0.8062], ["O", 0.5136, 0.3706, 0.8973], ["Ti", 0.4546, 0.1555, 0.3903], ["La", 0.2761, 0.3812, 0.3867], ["O", 0.5757, 0.9633, 0.8273], ["O", 0.7471, 0.4546, 0.5734], ["O", 0.9891, 0.0246, 0.3845], ["La", 0.1258, 0.8974, 0.3953], ["O", 0.3388, 0.4701, 0.6556], ["O", 0.2154, 0.7141, 0.2642], ["O", 0.4849, 0.7212, 0.4972], ["La", 0.7553, 0.8934, 0.8148], ["La", 0.8889, 0.6807, 0.5267], ["O", 0.2943, 0.9465, 0.809], ["N", 0.6575, 0.352, 0.23], ["O", 0.6218, 0.269, 0.4319], ["La", 0.7997, 0.0337, 0.3335], ["Ti", 0.6548, 0.4214, 0.6362], ["N", 0.735, 0.9835, 0.4352], ["La", 0.4518, 0.9287, 0.2688], ["La", 0.8395, 0.2443, 0.4503], ["La", 0.285, 0.6476, 0.5535], ["N", 0.8424, 0.8648, 0.7305], ["Ti", 0.0995, 0.5832, 0.4395], ["La", 0.6528, 0.9503, 0.548], ["O", 0.0998, 0.4124, 0.4679], ["N", 0.4171, 0.8, 0.732], ["O", 0.1378, 0.4036, 0.5722], ["La", 0.4215, 0.3748, 0.7357], ["Ti", 0.1724, 0.3057, 0.6355], ["O", 0.2384, 0.5841, 0.3883], ["O", 0.4114, 0.9149, 0.5494], ["N", 0.1412, 0.9302, 0.5716], ["Ti", 0.1224, 0.8095, 0.2462], ["H", 0.6085, 0.277, 0.2018], ["H", 0.341, 0.3564, 0.2158], ["H", 0.3785, 0.2321, 0.2059], ["H", 0.7412, 0.4352, 0.2127], ["H", 0.5248, 0.6186, 0.842], ["H", 0.9045, 0.5383, 0.8669], ["H", 0.1227, 0.1982, 0.9179], ["H", 0.2554, 0.353, 0.9068]]}, "structure_after_r2scan": {"lattice_angstrom": [[11.0, 0.0, 0.0], [-5.5, 9.526, 0.0], [0.0, 0.0, 25.137]], "sites_fractional": [["Mo", 0.2528, 0.7309, 0.058], ["S", 0.9208, 0.3985, 0.9961], ["S", 0.917, 0.3973, 0.1208], ["Mo", 0.4185, 0.0628, 0.0563], ["S", 0.0858, 0.7307, 0.9959], ["S", 0.0867, 0.7317, 0.1199], ["Mo", 0.2531, 0.2324, 0.0577], ["S", 0.9188, 0.8981, 0.9958], ["S", 0.9193, 0.8964, 0.1205], ["Mo", 0.4195, 0.5655, 0.0581], ["S", 0.0825, 0.2318, 0.9984], ["S", 0.0867, 0.2308, 0.1212], ["Mo", 0.5864, 0.8979, 0.0579], ["S", 0.2514, 0.5634, 0.9962], ["S", 0.2538, 0.5658, 0.121], ["Mo", 0.5862, 0.3977, 0.056], ["S", 0.2518, 0.0651, 0.9948], ["S", 0.2537, 0.0652, 0.1187], ["Mo", 0.7529, 0.7305, 0.0579], ["S", 0.4186, 0.3999, 0.9958], ["S", 0.4222, 0.3996, 0.1189], ["Mo", 0.9182, 0.0631, 0.059], ["S", 0.5862, 0.7313, 0.9958], ["S", 0.5868, 0.7317, 0.1203], ["Mo", 0.7535, 0.2299, 0.0573], ["S", 0.419, 0.8954, 0.9951], ["S", 0.4195, 0.8987, 0.1201], ["Mo", 0.9186, 0.5644, 0.0581], ["S", 0.5873, 0.2295, 0.9945], ["S", 0.5845, 0.2286, 0.1166], ["Mo", 0.0856, 0.8978, 0.0577], ["S", 0.7538, 0.5652, 0.9949], ["S", 0.7502, 0.5622, 0.1194], ["Mo", 0.0856, 0.3988, 0.0595], ["S", 0.7536, 0.0631, 0.9956], ["S", 0.7517, 0.0641, 0.1206], ["O", 0.8107, 0.8597, 0.5226], ["Ti", 0.8312, 0.7535, 0.2745], ["O", 0.019, 0.6171, 0.585], ["Ti", 0.6919, 0.2791, 0.3001], ["O", 0.8986, 0.7693, 0.4442], ["O", 0.393, 0.9682, 0.3617], ["O", 0.2262, 0.6882, 0.6432], ["O", 0.6391, 0.0969, 0.2747], ["O", 0.6274, 0.5836, 0.2655], ["N", 0.4898, 0.7442, 0.616], ["O", 0.2645, 0.1386, 0.3647], ["La", 0.8747, 0.3391, 0.5926], ["La", 0.0939, 0.9457, 0.7566], ["N", 0.3268, 0.3705, 0.4795], ["N", 0.3084, 0.9602, 0.6578], ["O", 0.8596, 0.9292, 0.2643], ["Ti", 0.1191, 0.782, 0.6276], ["O", 0.2523, 0.1699, 0.7858], ["Ti", 0.1458, 0.2811, 0.5129], ["N", 0.7051, 0.3069, 0.6734], ["N", 0.324, 0.2688, 0.2343], ["La", 0.7546, 0.5161, 0.394], ["O", 0.0687, 0.263, 0.3173], ["N", 0.9987, 0.1025, 0.4892], ["O", 0.5548, 0.3468, 0.7977], ["Ti", 0.9709, 0.0075, 0.5592], ["La", 0.1745, 0.5395, 0.7253], ["N", 0.2078, 0.237, 0.8898], ["O", 0.0007, 0.4173, 0.7838], ["O", 0.3937, 0.46, 0.3132], ["Ti", 0.2455, 0.0922, 0.6242], ["N", 0.6305, 0.5623, 0.67], ["La", 0.3708, 0.1589, 0.857], ["O", 0.6948, 0.1787, 0.5328], ["O", 0.0003, 0.6077, 0.3805], ["Ti", 0.4118, 0.831, 0.6614], ["O", 0.8263, 0.1178, 0.7672], ["La", 0.1124, 0.0839, 0.2865], ["O", 0.975, 0.9951, 0.822], ["O", 0.5042, 0.524, 0.5609], ["La", 0.8259, 0.0387, 0.681], ["O", 0.803, 0.2547, 0.3572], ["O", 0.8512, 0.8577, 0.6233], ["O", 0.9973, 0.748, 0.6843], ["N", 0.5272, 0.7951, 0.3239], ["La", 0.0492, 0.4779, 0.3105], ["N", 0.1546, 0.1401, 0.677], ["N", 0.6289, 0.636, 0.847], ["O", 0.2641, 0.4265, 0.768], ["O", 0.8856, 0.4804, 0.4693], ["N", 0.0165, 0.8211, 0.3038], ["Ti", 0.5099, 0.1187, 0.6696], ["O", 0.6378, 0.5121, 0.4759], ["La", 0.4342, 0.79, 0.4131], ["Ti", 0.551, 0.6426, 0.3316], ["Ti", 0.8631, 0.9373, 0.4474], ["Ti", 0.5027, 0.3925, 0.2769], ["O", 0.7414, 0.71, 0.3471], ["La", 0.5213, 0.2704, 0.5144], ["Ti", 0.4879, 0.5457, 0.4812], ["O", 0.5897, 0.0139, 0.6459], ["N", 0.3263, 0.0489, 0.4613], ["O", 0.236, 0.9562, 0.2348], ["Ti", 0.8165, 0.7384, 0.6775], ["O", 0.5116, 0.1046, 0.7433], ["Ti", 0.4295, 0.9298, 0.7803], ["Ti", 0.494, 0.5807, 0.6258], ["Ti", 0.2517, 0.9097, 0.5127], ["O", 0.489, 0.5922, 0.4055], ["N", 0.1734, 0.1827, 0.5734], ["O", 0.8187, 0.4789, 0.8409], ["O", 0.0066, 0.3039, 0.6689], ["N", 0.5508, 0.3066, 0.3334], ["O", 0.8802, 0.0979, 0.5892], ["Ti", 0.6457, 0.4761, 0.8522], ["N", 0.4482, 0.24, 0.6306], ["N", 0.1745, 0.7326, 0.4745], ["O", 0.9076, 0.7153, 0.2141], ["O", 0.8396, 0.4573, 0.2922], ["La", 0.7602, 0.2906, 0.7697], ["La", 0.0726, 0.2418, 0.8104], ["O", 0.5382, 0.3584, 0.9015], ["Ti", 0.4219, 0.1345, 0.3914], ["La", 0.2425, 0.3595, 0.3866], ["O", 0.5593, 0.961, 0.8279], ["O", 0.7205, 0.4344, 0.5737], ["O", 0.9591, 0.9976, 0.3823], ["La", 0.0967, 0.8706, 0.3945], ["O", 0.3124, 0.4512, 0.655], ["O", 0.1817, 0.6872, 0.2603], ["O", 0.4583, 0.7001, 0.4973], ["La", 0.7347, 0.8823, 0.8139], ["La", 0.8637, 0.6588, 0.5266], ["O", 0.2734, 0.9257, 0.8088], ["N", 0.6174, 0.3304, 0.2299], ["O", 0.5928, 0.2504, 0.432], ["La", 0.7754, 0.0207, 0.3322], ["Ti", 0.6315, 0.4016, 0.6373], ["N", 0.7098, 0.9656, 0.4344], ["La", 0.4162, 0.9054, 0.2716], ["La", 0.8108, 0.2254, 0.45], ["La", 0.2599, 0.628, 0.5539], ["N", 0.8218, 0.848, 0.7309], ["Ti", 0.0722, 0.5603, 0.4388], ["La", 0.6304, 0.9306, 0.5476], ["O", 0.0721, 0.3869, 0.4648], ["N", 0.4037, 0.7853, 0.7318], ["O", 0.1148, 0.3844, 0.57], ["La", 0.3992, 0.352, 0.7319], ["Ti", 0.1472, 0.2878, 0.6333], ["O", 0.2112, 0.5655, 0.3871], ["O", 0.3858, 0.8957, 0.5487], ["N", 0.117, 0.9099, 0.5721], ["Ti", 0.0861, 0.7812, 0.2431], ["H", 0.5679, 0.249, 0.2045], ["H", 0.2952, 0.3365, 0.2189], ["H", 0.3363, 0.2168, 0.2032], ["H", 0.6984, 0.4119, 0.2106], ["H", 0.5434, 0.6217, 0.8687], ["H", 0.9191, 0.523, 0.8426], ["H", 0.1296, 0.1586, 0.9114], ["H", 0.2616, 0.3184, 0.9154]]}, "definitions": "The barrier for holes is the channel's valence edge less the insulator's, and that for electrons is the insulator's conduction edge less the channel's. By our own rule, the glass's valence edge passes over one filled level for every 20 anions, which in oxides usually puts it 0.2 to 0.7 eV under the highest, and with nitrogen can put it further. Its conduction edge passes over up to as many empty levels that are spread over fewer than ten atoms.", "run_times": ["r²SCAN and HSE06 on the channel in our DFT code, 2 runs (3 to 12 atoms): 8 to 30 s each on 16 vCPUs (AMD EPYC, Intel Xeon).", "melt, quench and vibrations of the glass with PET-MAD, 6 runs (101 atoms): 1,423 to 3,233 s each on 4 vCPUs (AMD EPYC).", "r²SCAN relaxation of the glass in our DFT code, 6 runs (101 atoms): 284 to 689 s each on 16 vCPUs (AMD EPYC, Intel Xeon).", "levels of the glass in our DFT code, once with HSE06 and twice with dielectric-dependent PBE0, 6 runs (101 atoms): 313 to 1,144 s each on 16 vCPUs (AMD EPYC, Intel Xeon).", "melt and quench of the film with PET-MAD, 16 runs (122 atoms): 1,397 to 2,246 s each on 4 vCPUs (AMD EPYC).", "relaxation of the sheet on the film with PET-MAD and D3, 16 runs (158 atoms): 361 to 714 s each on 4 vCPUs (AMD EPYC).", "r²SCAN+rVV10 relaxation of the stack in our DFT code, 16 runs (158 atoms): 100 to 171 s each on 16 vCPUs (AMD EPYC, Intel Xeon)."]}